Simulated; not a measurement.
{"step": "SiI* → I* + Si*", "face": "Ti₅Si₃(0001)", "about": "Part of a network of reactions for the thermal atomic layer deposition of Ti5Si3 on itself. The slab was cut from the crystal at rev-vdW-DF2's lattice (a = 7.444, c = 5.105 Å), and is 7.7 Å thick, with its lowest 53% of atoms held and Si and Ti outermost. In rev-vdW-DF2 it had the lowest surface energy of 13 endings of 3 low-index faces that aren't polar, each in its smallest cell, at chemical potentials midway between those of the film's equilibria with its two neighbouring solids. It's a magnet in rev-vdW-DF2, with up to 0.3 μB on an atom, and the learned potentials that proposed its structures take no spin. In rev-vdW-DF2's tests of this slab with Cl, CO and an adatom, a finer k-mesh than the energies' moved an energy of adsorption by up to 0.005 eV (0.2%), and more held layers by 0.08 eV (3.8%), where the percentages are of those energies' mean size. The moments lie in the slab's held underside, and the calculated crystal has none. They vary by a few μB a cell with the method and the k-mesh, at little cost in energy. r²SCAN+rVV10 would make the clean slab a stronger magnet, and 10 meV an atom lower than without spin, but that state isn't used.", "method": "Plane-wave PAW DFT in our DFT code. rev-vdW-DF2 made the structures and vibrations, from starts that learned potentials proposed, and r²SCAN+rVV10, optB88-vdW and RPBE are single points on those structures. optB88-vdW is close kin to rev-vdW-DF2, so their agreement shows little, and RPBE has no dispersion, so it binds large fragments too weakly. A star marks what is adsorbed. Each fragment is alone in its cell on a clean face, where a film that grows is crowded and rough. Energies are electronic, with no zero-point energy unless they say so. The slab is Ti54Si36, with its lowest 48 atoms held, in a cell of 1.44 nm² by 22.5 Å, with a dipole correction. Its k-mesh is 2×2 shifted for structures and 3×3 shifted for energies, which are extrapolated from a Gaussian smearing of 0.2 eV. Each energy had a search for lower electronic states. rev-vdW-DF2's also tested for a magnet, and the other methods have spin only where it found one. Wavenumbers are with the slab held still, so by the reduced mass the stretch of a bond to one of its atoms is too low, by up to about half where that atom is much the lighter. Reactants and products are each at their lowest found, and apart, from runs that aren't among those timed here. Atoms count as bonded within 1.22 times the sum of their covalent radii plus 0.1 Å, and hollows of different stacking aren't told apart.", "search": "The learned potential PET-MAD began 18 scans and 40 guesses with the bonds half made, and refined the lowest, which it also tried at 24 other places. Another learned potential climbed from 32 copies of the lowest tops. DFT tried 4 of the lowest paths, and a lower one may exist. Moves between sites and conformers are taken to be faster than the step. One calculator jumped between all these structures, which is the likely cause of any warning on its trajectory's energy.", "known_errors": ["Against 15 barriers of small molecules on Ru, Rh, Ir and NiAl, derived from measurements (three are those of functionals that match molecular beams, one of them RPBE), the mean absolute error was 0.41 eV (46% of the mean size) in rev-vdW-DF2, 0.50 (55%) in r²SCAN+rVV10, 0.35 (39%) in optB88-vdW and 0.16 (18%) in RPBE. On average rev-vdW-DF2 put the 7 from the gas 0.56 eV (77%) too low, the 5 splittings on the surface 0.29 eV (31%) too low and the 3 recombinations 0.28 eV (22%) too high. In rev-vdW-DF2, 29 differences between them of over 0.2 eV (0.87 on average) were 58% off, and 86% had the right sign. So rev-vdW-DF2 missed our pass mark (0.2 eV and 25%, with differences under 50% off and 85% right in sign). RPBE met it. Trends between faces are barely tested. No measured case had a halogen, a precursor or a large ligand, or was on Mo or a silicide.", "A random 162 steps were searched again on PET-MAD alone, about three times as hard and from another seed. In rev-vdW-DF2 its top was over 0.1 eV lower (about 14% of a typical barrier) in 24, and that much higher in 11. Only 10 of the lower ones were converged saddles that lead to the products, and those were at most 0.5 eV lower.", "As a test of the program alone, VASP made r²SCAN+rVV10 single points on the same structures for 1099 steps of smaller fragments without spin. Its barriers differed from our DFT code's by a mean 0.004 eV (0.6% of their mean size), and by at most 0.03."], "outcome": "The top is a saddle that was converged on DFT's forces, with a negative curvature along its mode. DFT relaxations from its two sides gave the structures before and after it. Those could stop at 0.05 eV/Å, so either may be a shelf and no true minimum. The saddle's mode hardly changes the reacting Si–I distance, so it's mainly another motion, such as a turn, a slide or an approach to the slab.", "top_above_the_reactants_eV": {"rev-vdW-DF2": 0.54, "r²SCAN+rVV10": 0.61, "optB88-vdW": 0.53, "RPBE": 0.62, "range": "0.09 eV, 16% of their mean size (0.08 eV without RPBE)"}, "reaction_energy_eV": {"rev-vdW-DF2": -1.39, "r²SCAN+rVV10": -1.51, "optB88-vdW": -1.38, "RPBE": -1.2, "range": "0.31 eV, 23% of their mean size (0.13 eV without RPBE)", "signs": "agree"}, "rates": {"about": "By transition-state theory, at kT/h over the highest in free energy of the top and the two sides, with no tunnelling, diffusion or count of equivalent paths. Where two fragments meet, a constant is per site, and is to be multiplied by both coverages. The adsorbate's atoms vibrate harmonically on a rigid slab, with imaginary modes and those under 50 cm⁻¹ raised to that, which understates the entropy of what is loosely bound.", "°C": [200, 300, 400], "forward": {"rev-vdW-DF2_zero_point_change_to_the_top_eV": -0.01, "rev-vdW-DF2_prefactor_over_the_top_at_300_°C_per_s": "1.9e+12", "log10_rate_constant_per_s": {"rev-vdW-DF2": [6.6, 7.6, 8.3], "r²SCAN+rVV10": [5.9, 7.0, 7.8], "optB88-vdW": [6.8, 7.7, 8.4], "RPBE": [5.8, 6.9, 7.7], "range": [1.0, 0.8, 0.7], "range_without_RPBE": [0.9, 0.7, 0.6]}}, "backward": {"rev-vdW-DF2_zero_point_change_to_the_top_eV": -0.02, "rev-vdW-DF2_prefactor_over_the_top_at_300_°C_per_s": "6.9e+12", "log10_rate_constant_per_s": {"rev-vdW-DF2": [-7.5, -3.9, -1.4], "r²SCAN+rVV10": [-9.6, -5.6, -2.9], "optB88-vdW": [-7.3, -3.7, -1.2], "RPBE": [-6.4, -3.0, -0.6], "range": [3.2, 2.6, 2.3], "range_without_RPBE": [2.3, 1.9, 1.7]}}}, "in_rev-vdW-DF2": {"apart": {"SiI*": "Si to 1 Si and 3 Ti; I to 1 Ti", "I*": "I to 3 Ti", "Si*": "Si to 1 Si and 3 Ti"}, "along_the_path": {"before": {"eV_against_the_top_on_the_structures_mesh": -0.17, "parting_Si1–I2_Å": 2.7, "bonded": "Si to 1 Si and 2 Ti; I to 1 Si and 2 Ti"}, "top": {"eV_against_the_top_on_the_structures_mesh": 0.0, "parting_Si1–I2_Å": 2.84, "bonded": "Si to 1 Si and 2 Ti; I to 2 Ti"}, "after": {"eV_against_the_top_on_the_structures_mesh": -1.57, "parting_Si1–I2_Å": 4.37, "bonded": "Si to 3 Si and 3 Ti; I to 3 Ti"}}, "at_the_top": {"bonds_to_the_slab_Å": {"Si1–Si(s)": [2.36], "Si1–Ti(s)": [2.56, 3.11], "I2–Ti(s)": [2.88, 2.9]}, "own_bonds_Å": {"Si1–I2": 2.84}, "bader_charge_e": -0.63, "bader_charges_e": {"Si1": -0.15, "I2": -0.47}, "work_function_eV": {"clean": 4.54, "with_it": 4.59}, "d_band_centre_of_the_bonded_atoms_when_clean_eV": 0.95, "moment_of_the_cell_μB": {"clean": 2.07, "with_it": 1.37}, "largest_move_of_a_slab_atom_Å": 0.27, "wavenumbers_cm-1": "59i 54 93 118 172 271", "structure_Å": "Si1 0.00 0.00 1.91; I2 2.82 -0.05 2.29; Ti(s) 1.93 -1.45 -0.06; Ti(s) 0.27 1.43 -0.20; Si(s) -0.61 -1.05 -0.11; Ti(s) 3.54 1.36 -0.13"}}, "doubts": ["Some of these results are doubtful; see the notes after them."], "notes_on_the_results": {"doubts": ["SiI* has no spin in r²SCAN+rVV10, which would make the slab a stronger magnet. Its energy includes rev-vdW-DF2's change with spin less the clean slab's, of -0.01 eV.", "SiI* had the program's warning on its electronic state: unconfirmed state.", "I* has no spin in r²SCAN+rVV10, which would make the slab a stronger magnet. Its energy includes rev-vdW-DF2's change with spin less the clean slab's, of -0.03 eV.", "I* had the program's warning on its electronic state: unconfirmed state.", "Si* has no spin in r²SCAN+rVV10, which would make the slab a stronger magnet. Its energy includes rev-vdW-DF2's change with spin less the clean slab's, of -0.01 eV.", "Si* had the program's warning on its electronic state: unconfirmed state.", "The top has no spin in r²SCAN+rVV10, which would make the slab a stronger magnet. Its energy includes rev-vdW-DF2's change with spin less the clean slab's, of -0.02 eV.", "The top had the program's warning on its electronic state: changed order, unconfirmed state."]}, "run_times": ["a search for a fragment's poses with the learned potential PET-MAD (92 atoms): 153 s on 16 vCPUs (AMD EPYC).", "a search for a step's saddles with the learned potential PET-MAD (92 atoms): 694 s on 16 vCPUs (AMD EPYC).", "rev-vdW-DF2 search for a saddle and its ends in our DFT code, with the learned potential PET-MAD choosing the steps, 2 runs (92 atoms): 4,293 to 5,885 s each on 16 vCPUs (Intel Xeon).", "rev-vdW-DF2 relaxation of a slab in our DFT code (90 atoms): 360 s on 16 vCPUs (AMD EPYC).", "rev-vdW-DF2 single point on a slab in our DFT code, with a search for lower electronic states, 5 runs (90 to 92 atoms): 59 to 4,129 s each on 16 vCPUs (AMD EPYC, Intel Xeon).", "r²SCAN+rVV10 single point on a slab in our DFT code, with a search for lower electronic states, 2 runs (90 to 92 atoms): 187 to 263 s each on 16 vCPUs (AMD EPYC).", "optB88-vdW single point on a slab in our DFT code, with a search for lower electronic states, 2 runs (90 to 92 atoms): 1,390 to 1,603 s each on 16 vCPUs (AMD EPYC, Intel Xeon).", "RPBE single point on a slab in our DFT code, with a search for lower electronic states, 2 runs (90 to 92 atoms): 587 to 799 s each on 16 vCPUs (AMD EPYC).", "searches for saddles and their ends with a learned potential, and not DFT (92 atoms): 21 s on one shared H100.", "rev-vdW-DF2 force constants of an adsorbate by finite differences in our DFT code (92 atoms): 472 s on 16 vCPUs (AMD EPYC)."]}